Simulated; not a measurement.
{"formula": "Mg8ZnIn5", "space_group": "I-4", "property": "relaxed structure and formation energy", "method": {"name": "r²SCAN", "program": "dft", "known_error": "On alloys and other crystals with few anions or none in our tests, it missed measured formation enthalpies by 0.05 eV per atom and volumes by 1.5% on average. Its competing phases and elements may have used any of our builds. Put on one zero, their energies agreed within 0.13 meV per atom in nine of ten, but about one magnetic run in fifty ended in another state."}, "notes": ["A learned potential took the relaxation's first steps, and DFT finished it. No distortion of lower symmetry was looked for, except any that an order of spins or orbitals brings, so the crystal may be unstable against one.", "The hull is built from a list of measured and predicted phases of these elements, in the same method. Most of those were relaxed by a learned potential and then loosely by DFT, which in a few left the potential's cell as it was.", "The states at the Fermi level are averaged over about 0.1 eV.", "A label such as Mg1 counts that element's sites, in the structure's order.", "The formation energy is relative to hcp Mg, hcp Zn and tetragonal In.", "Our list of phases has no other structure of this formula, so none was compared."], "values": {"formation_energy_eV_per_atom": -0.048, "energy_above_hull_meV_per_atom": 88, "cohesive_energy_eV_per_atom": 1.99, "band_gap_eV": 0.0, "states_at_fermi_level_per_eV_per_atom": 0.37, "unenhanced_sommerfeld_coefficient_mJ_per_K2_per_mol_of_atoms": 0.88, "density_g_per_cm3": 4.29, "volume_Å3_per_atom": 23.08, "magnetic_order": "none", "dimensions_of_bonding": 3, "is_polar": false, "nearest_neighbours_Å": {"Mg–Zn": 2.69, "Mg–In": 2.9}, "neighbours": {"Mg1": "1 Zn at 2.84 Å, 5 In (4 at 3.03 to 3.10 and 1 at 3.54 Å) and 4 Mg at 3.14 to 3.45 Å", "Mg2": "1 Zn at 2.69 Å, 5 In at 2.90 to 3.19 Å and 4 Mg (2 at 3.14, 1 at 3.27 and 1 at 3.30 Å)", "Zn": "8 Mg (4 at 2.69 and 4 at 2.84 Å) [triangular dodecahedron]", "In1": "8 Mg (4 at 2.90 and 4 at 3.54 Å)", "In2": "8 Mg at 3.00 to 3.19 Å and 2 In at 3.28 Å"}, "lowest_mixture_of_other_formulas": [{"formula": "Mg2In", "space_group": "P-62m", "share_of_atoms": 0.536, "formation_energy_eV_per_atom": -0.13, "structure_is_from": "the Materials Project"}, {"formula": "MgIn", "space_group": "P4/mmm", "share_of_atoms": 0.357, "formation_energy_eV_per_atom": -0.136, "structure_is_from": "the Materials Project"}, {"formula": "MgZn2", "space_group": "P6_3/mmc", "share_of_atoms": 0.107, "formation_energy_eV_per_atom": -0.165, "structure_is_from": "the Materials Project"}], "energy_above_that_mixture_meV_per_atom": 88}, "structure": {"cell": {"a": 8.483, "c": 8.979}, "sites": [["Mg", "8g", 0.0735, 0.3106, 0.9058], ["Mg", "8g", 0.0781, 0.1677, 0.2438], ["Zn", "2a", 0, 0, 0], ["In", "2c", 0, 0.5, 0.25], ["In", "8g", 0.1109, 0.2262, 0.5715]], "relaxed_in": "r²SCAN", "before_relaxation": {"source": "a calculated one from the Alexandria database", "space_group": "I-4", "cell": {"a": 8.508, "c": 9.169}, "sites": [["Mg", "8g", 0.0749, 0.3083, 0.9038], ["Mg", "8g", 0.0756, 0.1673, 0.2429], ["Zn", "2a", 0, 0, 0], ["In", "2c", 0, 0.5, 0.25], ["In", "8g", 0.109, 0.2293, 0.5679]]}}, "notes_on_the_results": {"notes": ["No lower state came from starting with parallel or opposed spins."]}, "run_times": {"relaxation_and_ground_state": ["The learned potential PET-MAD, first guess at the structure, which DFT may not use (14 atoms): 13 s on 4 vCPUs (AMD EPYC).", "r²SCAN single point, 2 runs (14 atoms): 28 s (108 k-points, light settings) and 38 s (3×3×3 k-mesh, spin-polarised) on 4 vCPUs (Intel Xeon).", "r²SCAN single point, 8 runs: from 9 s to 24 s (both of those: 28 atoms, 54 k-points, spin-polarised, light settings) on 16 vCPUs, summing to 2.1 min.", "r²SCAN relaxation (14 atoms, 5×5×5 k-mesh, 4 steps): 11 s on 16 vCPUs (Intel Xeon).", "r²SCAN single point with band energies (14 atoms, 192 k-points, bands at 128 k-points): 13 s on 16 vCPUs (AMD EPYC).", "Together these used 46 vCPU-minutes."]}}